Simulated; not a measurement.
{"formula": "CrNbVO6", "space_group": "P4_2nm", "property": "Bader charges", "method": {"name": "r²SCAN+U (U = 1 eV on Cr and 1 eV on V), with Bader's analysis of the density", "program": "our DFT code", "known_error": "In our tests on over 100 crystals, our DFT code's and VASP's mean charges of an element differed by 0.01 e in the median, and by about 0.3 e at most, in perchlorates, where our DFT code's match a calculation with all the electrons."}, "notes": ["A Bader charge is not an oxidation state: in a salt it's usually smaller, and in an alloy it also counts how the atoms share the space.", "Our own script averages the atoms' charges, and gives any maximum of the density on a bond between two like atoms of a non-metal or metalloid to those atoms.", "The remaining notes are on the crystal's structure and ground state.", "In our tests on oxides, the gap in r²SCAN with a U missed measured ones by 0.5 eV on average, and was about as often too wide as too narrow.", "r²SCAN+U can choose the wrong magnetic order, or give one to a crystal that really has none."], "structure": {"cell": {"a": 4.583, "c": 8.994}, "sites": [["Cr", "2a", 0, 0, 0], ["Nb", "2a", 0, 0, 0.3363], ["V", "2a", 0, 0, 0.6684], ["O", "4c", 0.1927, 0.1927, 0.8305], ["O", "4c", 0.1971, 0.1971, 0.4987], ["O", "4c", 0.2053, 0.2053, 0.1662]], "relaxed_in": "r²SCAN+U (U = 1 eV on Cr and 1 eV on V)", "starting_structure": "a calculated one from the Alexandria database"}, "values": {"mean_charges_e": {"Cr": 1.93, "Nb": 2.91, "V": 2.24, "O": -1.18}, "mean_basin_volumes_Å3": {"Cr": 7.6, "Nb": 8.9, "V": 6.9, "O": 11.8}}, "ground_state": {"method": "r²SCAN+U", "program": "our DFT code", "energy_above_hull_meV_per_atom": 9, "magnetic_order": "ferromagnetic"}, "run_times": {"this_property": ["Our DFT code, r²SCAN+U single point with Bader charges (18 atoms, 192 k-points, spin-polarised): 74 s on 4 vCPUs (AMD EPYC)."]}}